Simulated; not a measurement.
{"formula": "ThC2", "space_group": "C2/c", "property": "relaxed structure and ground state", "method": {"name": "PBE0", "program": "dft", "in_general": "The crystal is relaxed with density functional theory in a plane-wave PAW code, using PBE0, a hybrid functional with a quarter of exact exchange, with spin. DFT starts from a learned potential's guess (PET-MAD or PET-OMat) where that lies near the starting structure, and from the starting structure too where the guess goes far. A few collinear magnetic orders are tried wherever a moment survives, and the relaxation keeps the starting symmetry unless such an order lowers it. All this is at 0 K, for perfectly ordered crystals, without zero-point energy, spin–orbit coupling, a Hubbard U or long-range dispersion forces. Here r²SCAN relaxes each crystal first and searches its magnetic orders. PBE0 then relaxes it again on a coarser k-mesh, and its energy is corrected to the usual mesh by the change that r²SCAN shows between the two. In HSE06, where we tested it, that leaves an error of about 2 meV per atom in an insulator, and up to 20 in a metal. Where both functionals give a crystal no moments and a gap of over 0.15 eV, and r²SCAN shows that the coarser mesh displaces its structure, that is corrected in the same way."}, "notes": ["Thorium has no stable isotope, so this crystal is radioactive.", "PBE0 began from r²SCAN's result, and ran on a coarser k-mesh. Its energy is corrected to the usual mesh by the change that r²SCAN shows between the two, which in a metal leaves it uncertain by 5 to 20 meV per atom."], "structure": {"cell": {"a": 6.763, "b": 4.179, "c": 6.732, "beta": 102.63}, "sites": [["Th", "4e", 0, 0.2108, 0.25], ["C", "8f", 0.1984, 0.3663, 0.947]], "relaxed_in": "PBE0", "starting_structure": "a calculated one from the Materials Project", "before_relaxation": {"space_group": "C2/c", "cell": {"a": 6.728, "b": 4.269, "c": 6.728, "beta": 103.74}, "sites": [["Th", "4e", 0, 0.2111, 0.25], ["C", "8f", 0.1994, 0.3677, 0.9469]]}}, "values": {"volume_Å3_per_atom": 15.47, "density_g_per_cm3": 9.16, "formation_energy_eV_per_atom": -0.313, "band_gap_eV": 0.0, "magnetic_order": "none"}, "notes_on_the_results": {"notes": ["Relaxed ThC₂: space group C2/c, 6 atoms in the primitive cell, 15.47 Å³ per atom, 9.16 g/cm³", "Neighbours: Th has 10 C at 2.43 to 2.93 Å and 6 Th (2 at 3.80 and 4 at 3.98 Å). C has 1 C at 1.31 Å and 5 Th at 2.43 to 2.93 Å.", "Formation energy: −0.313 eV per atom, from fcc Th (space group Fm-3m) and graphite (space group P6_3/mmc).", "Magnetism: no moments. No lower state with moments came from a search in r²SCAN.", "r²SCAN had relaxed the crystal to 15.67 Å³ per atom.", "Band gap (PBE0): none, so it is a metal."]}, "run_times": {"this_calculation": ["r²SCAN single point, 7 runs (6 atoms): from 4 s (147 k-points) to 11 s (1,014 k-points) on 4 vCPUs (AMD EPYC), summing to 59 s.", "r²SCAN relaxation, 2 runs (6 atoms, 6 steps): 6 s (486 k-points) and 11 s (1,014 k-points) on 16 vCPUs (AMD EPYC).", "PBE0 relaxation (6 atoms, 147 k-points, 6 steps): 3.3 min on 16 vCPUs (AMD EPYC).", "Together these used 61 vCPU-minutes."]}}